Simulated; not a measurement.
{"formula": "CuSnF5", "space_group": "C2/c", "property": "Bader charges", "method": {"name": "r²SCAN, with Bader's analysis of the density", "program": "our DFT code", "known_error": "In our tests on over 100 crystals, our DFT code's and VASP's mean charges of an element differed by 0.01 e in the median, and by about 0.3 e at most, in perchlorates, where our DFT code's match a calculation with all the electrons."}, "notes": ["A Bader charge is not an oxidation state: in a salt it's usually smaller, and in an alloy it also counts how the atoms share the space.", "Our own script averages the atoms' charges, and gives any maximum of the density on a bond between two like atoms of a non-metal or metalloid to those atoms.", "The values leave out spin–orbit coupling.", "The remaining notes are on the crystal's structure and ground state.", "r²SCAN puts Cu's and Ag's filled d levels too high, so such a compound's gap is typically 1 to 2 eV too narrow, and can close."], "structure": {"cell": {"a": 8.682, "b": 6.69, "c": 8.032, "beta": 117.47}, "sites": [["Cu", "4e", 0, 0.503, 0.25], ["Sn", "4a", 0, 0, 0], ["F", "4e", 0, 0.9272, 0.25], ["F", "8f", 0.0408, 0.2813, 0.4671], ["F", "8f", 0.2479, 0.4447, 0.8627]], "relaxed_in": "r²SCAN", "starting_structure": "a calculated one from the Alexandria database"}, "values": {"mean_charges_e": {"Cu": 0.96, "Sn": 2.77, "F": -0.75}, "mean_basin_volumes_Å3": {"Cu": 13.3, "Sn": 9.9, "F": 16.0}}, "ground_state": {"method": "r²SCAN", "program": "our DFT code", "energy_above_hull_meV_per_atom": 95, "magnetic_order": "none"}, "run_times": {"this_property": ["Our DFT code, r²SCAN single point with Bader charges (14 atoms, 486 k-points): 19 s on 16 vCPUs (AMD EPYC)."]}}